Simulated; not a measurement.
{"material": "amorphous SiO₂/largely crystalline HfO₂ with an oxide layer of 50% Ge and 50% Zr", "family": "dipole layers between amorphous silica and largely crystalline hafnia", "design": {"dopant": "Ge", "codopant": "Zr", "share": 50}, "added_cations_1e14_per_cm2": {"Ge": 3.63, "Zr": 3.63}, "method": "Learned potentials made this structure. NEP89 quenched the two films, and PET-MAD relaxed them, and then, with every mass set to 25 u, melted the middle of the stack at 5000 K, held it at 3200 K for 4.5 ps, cooled it to 1400 K in 9 ps and then to 100 K, and relaxed it. r²SCAN at 500 eV (PAW, Γ point, dipole correction) then relaxed it for up to 12 steps, towards 0.12 eV/Å. Atoms tagged 0 stayed where the potentials put them, and those tagged 2 moved as one body. The undoped stacks' and crystalline oxides' values were calculated beforehand in the DFT code, with the same PAW files. A threshold shift is the vacuum step of a blank, which is the same stack with a layer of HfO₂, less this stack's.", "check_against_measurements": "This method missed its check: for six elements, differences between mean shifts were 0.32 V off, where 0.25 was allowed and predicting no change gives 0.44. That supports a large change's direction, and not its size. The other quantities are unchecked. No measured shift was compared for Ge. No measured shift was compared for Zr.", "limits": "There is no silicon channel, gate metal or fixed charge, and the layer was put at the interface by hand. The potentials have no explicit long-range electrostatics. PET-MAD's energies favour large dipoles more than r²SCAN's do, so it probably exaggerates differences between layers. The slab's free faces can set its gap. The melt's height is fixed by an assumed volume for each oxide, which the added thickness mostly repeats.", "note": "This is one small glass. Its step scatters from glass to glass by 0.6 to 1.2 V, depending on the layer, so only the mean of many is a prediction. A state's shares are as the DFT code divides it among the atoms, and another division would give other shares.", "zero_of_the_shifts": "The blank only adds HfO₂ to HfO₂, which should shift nothing, yet its vacuum step lies 0.26 ± 0.05 V from that of the stack with no layer, for an unknown cause. So the zero of these shifts is unsure by about that much, and those from the blank were mostly more negative than the measured ones. This layer's mean shift is negative from the blank and positive from the stack with no layer, so the calculation doesn't show which way it moves a threshold.", "threshold_shift_of_all_cells_V": {"mean": -0.046, "standard_error": 0.062, "cells": 127, "mean_from_the_stack_with_no_layer": 0.218}, "r2SCAN": {"vacuum_step_hafnia_less_silica_eV": -1.76, "slab_gap_eV": 4.039, "highest_filled_state_shares": {"O": 0.94, "Si": 0.01, "Hf": 0.01, "Ge": 0.0, "Zr": 0.04}, "lowest_empty_state_shares": {"O": 0.44, "Si": 0.0, "Hf": 0.51, "Ge": 0.04, "Zr": 0.01}, "threshold_shift_V": 0.115, "largest_force_left_eV_per_angstrom": 0.088, "dopants": {"Ge": {"effective_coordination_number": 3.96, "oxygen_bond_angstrom": 1.755, "share_of_its_oxygens_on_Si": 0.21, "share_of_its_oxygens_on_Hf": 0.57}, "Zr": {"effective_coordination_number": 4.59, "oxygen_bond_angstrom": 2.043, "share_of_its_oxygens_on_Si": 0.17, "share_of_its_oxygens_on_Hf": 0.78}}, "Si_O_Si_bridges": 45, "oxygens_on_one_Si": 6, "O_O_bonds": 0}, "structure_from_the_learned_potentials": {"cell_angstrom": [10.5, 10.5, 29.0], "elements": "O Si Si O O Si Si O O Si O O Si O O O O O Si O O O O O O O O O Si O O Si O O O Si Si O O O Si O O O Si O O Si O O Si Si Si O Si O O O O Si O O Si Si Si O Si Si O O O O O O Hf O Hf Hf O O O O Hf Hf O Hf O O O O O O Hf Hf O O Hf Hf O O Hf O O Hf Hf O O O O Hf Hf O O Hf O O Hf O O O O O Hf O O Hf O Hf O Hf O O O O Hf O O O Hf O O O O Hf O O Ge Ge Zr O O O Ge Ge O O O Zr O Zr O O O O O O Zr O", "tags": "011101000001011010001111010101010000000011110111101000111001010111011001112211222121221112221211221122122221111211211122121212111222221211221121111111111111111111111111", "positions_angstrom": [[0.079, 10.281, 7.626], [6.496, 3.178, 11.822], [7.792, 5.624, 10.68], [0.785, 3.586, 9.756], [1.404, 2.57, 7.423], [7.228, 3.416, 9.025], [5.028, 10.358, 6.991], [2.867, 2.865, 5.312], [10.083, 4.404, 7.646], [9.795, 4.608, 6.035], [2.537, 8.238, 8.395], [8.71, 2.906, 9.562], [1.362, 2.436, 5.801], [1.338, 10.417, 11.974], [3.895, 10.43, 10.825], [9.0, 10.304, 5.467], [7.763, 7.228, 10.707], [5.268, 10.115, 8.57], [1.043, 3.939, 8.222], [8.203, 4.44, 5.684], [8.53, 9.227, 9.164], [4.731, 8.039, 9.94], [10.396, 2.946, 11.966], [0.693, 8.881, 10.041], [4.459, 1.349, 6.687], [7.138, 5.625, 17.901], [0.972, 0.906, 5.411], [2.851, 7.116, 11.547], [0.024, 10.211, 5.989], [9.301, 5.046, 10.901], [4.045, 9.175, 6.458], [2.847, 0.592, 11.887], [6.815, 3.069, 7.467], [0.403, 8.743, 5.468], [2.076, 5.134, 7.828], [9.358, 0.05, 8.679], [3.682, 5.298, 8.049], [0.218, 3.483, 5.274], [10.279, 6.094, 5.585], [7.656, 1.917, 5.348], [4.226, 6.757, 10.775], [9.183, 9.36, 11.671], [7.768, 2.515, 12.557], [2.504, 2.159, 11.548], [0.621, 7.326, 6.208], [4.017, 5.543, 9.652], [6.924, 4.801, 11.842], [5.096, 9.591, 10.087], [6.552, 9.616, 10.876], [2.228, 7.192, 5.997], [0.086, 9.965, 11.043], [4.264, 2.882, 6.158], [7.805, 0.562, 6.212], [8.265, 0.832, 7.758], [9.85, 3.57, 10.506], [6.266, 2.816, 10.223], [7.241, 5.045, 9.248], [6.435, 10.212, 6.208], [4.238, 3.925, 7.416], [1.477, 6.271, 11.626], [4.31, 6.599, 7.296], [1.034, 6.379, 10.034], [3.308, 7.849, 7.006], [1.539, 3.183, 12.35], [1.139, 7.696, 9.076], [10.052, 0.665, 10.027], [7.058, 3.302, 5.896], [7.984, 8.843, 10.651], [0.512, 6.896, 12.718], [5.545, 3.432, 5.279], [0.199, 7.421, 7.792], [5.182, 2.784, 12.687], [10.018, 7.327, 19.967], [4.448, 9.978, 16.821], [4.142, 3.79, 22.2], [0.26, 3.793, 23.675], [3.042, 0.146, 18.249], [10.128, 10.458, 15.998], [5.558, 5.545, 21.717], [3.028, 5.54, 21.912], [2.702, 0.289, 23.723], [0.96, 6.522, 16.119], [6.806, 2.039, 23.301], [0.451, 5.332, 19.734], [8.279, 5.54, 21.912], [6.807, 9.039, 23.301], [6.42, 0.338, 18.994], [4.821, 4.836, 17.808], [6.349, 8.46, 17.534], [7.951, 7.288, 23.724], [5.511, 3.793, 23.672], [5.555, 2.043, 21.715], [3.087, 3.951, 18.304], [1.557, 9.038, 23.302], [9.857, 1.372, 14.639], [9.602, 3.844, 20.17], [1.556, 5.539, 23.303], [4.143, 7.29, 22.202], [3.7, 7.202, 16.634], [9.802, 5.557, 18.172], [1.556, 2.039, 23.3], [0.261, 0.293, 23.674], [10.163, 4.716, 14.467], [9.394, 3.79, 22.2], [9.393, 7.292, 22.201], [0.26, 7.294, 23.677], [0.306, 2.044, 21.717], [8.272, 0.196, 16.535], [9.508, 0.322, 20.07], [9.944, 6.984, 14.429], [5.863, 5.529, 19.552], [3.029, 9.039, 21.912], [1.324, 0.536, 19.163], [6.531, 4.278, 16.593], [7.952, 0.289, 23.723], [2.11, 5.882, 18.553], [6.451, 0.528, 16.843], [4.258, 3.873, 20.078], [2.701, 7.287, 23.725], [3.028, 2.042, 21.911], [4.573, 7.294, 19.963], [8.278, 9.041, 21.912], [5.829, 8.853, 19.634], [2.702, 3.789, 23.726], [1.91, 8.703, 18.19], [9.392, 0.291, 22.199], [1.67, 0.834, 16.296], [5.634, 2.238, 19.496], [9.695, 8.956, 17.833], [4.142, 0.291, 22.2], [5.51, 0.294, 23.673], [0.308, 5.544, 21.718], [8.279, 2.041, 21.911], [5.51, 7.293, 23.676], [0.202, 9.266, 19.504], [0.307, 9.043, 21.716], [10.236, 8.904, 14.908], [6.094, 0.994, 14.883], [6.807, 5.539, 23.302], [5.557, 9.043, 21.718], [3.776, 2.021, 18.264], [8.806, 6.532, 16.134], [7.952, 3.789, 23.725], [10.468, 2.136, 19.468], [8.302, 3.606, 15.772], [3.895, 2.509, 15.283], [4.782, 1.663, 14.004], [4.996, 8.321, 16.369], [8.528, 7.198, 17.99], [5.228, 6.566, 12.002], [3.591, 0.536, 13.338], [10.066, 2.693, 17.641], [2.166, 2.339, 15.503], [2.077, 7.154, 17.286], [4.102, 10.372, 19.912], [5.615, 8.071, 14.8], [1.86, 4.717, 12.023], [10.133, 4.475, 16.508], [6.258, 2.425, 17.435], [6.291, 6.534, 13.677], [1.518, 2.768, 13.917], [8.178, 6.899, 13.501], [5.95, 5.024, 14.894], [1.531, 3.563, 19.551], [1.81, 3.709, 16.583], [7.183, 7.359, 19.734], [9.128, 2.984, 13.938], [6.789, 3.746, 19.787]]}, "structure_after_r2SCAN": {"cell_angstrom": [10.5, 10.5, 29.0], "elements": "O Si Si O O Si Si O O Si O O Si O O O O O Si O O O O O O O O O Si O O Si O O O Si Si O O O Si O O O Si O O Si O O Si Si Si O Si O O O O Si O O Si Si Si O Si Si O O O O O O Hf O Hf Hf O O O O Hf Hf O Hf O O O O O O Hf Hf O O Hf Hf O O Hf O O Hf Hf O O O O Hf Hf O O Hf O O Hf O O O O O Hf O O Hf O Hf O Hf O O O O Hf O O O Hf O O O O Hf O O Ge Ge Zr O O O Ge Ge O O O Zr O Zr O O O O O O Zr O", "tags": "011101000001011010001111010101010000000011110111101000111001010111011001112211222121221112221211221122122221111211211122121212111222221211221121111111111111111111111111", "positions_angstrom": [[0.079, 10.281, 7.626], [6.428, 3.048, 11.703], [7.777, 5.61, 10.684], [0.766, 3.569, 9.742], [1.404, 2.57, 7.423], [7.187, 3.418, 9.007], [5.028, 10.358, 6.991], [2.867, 2.865, 5.312], [10.083, 4.404, 7.646], [9.795, 4.608, 6.035], [2.537, 8.238, 8.395], [8.661, 2.9, 9.554], [1.362, 2.436, 5.801], [1.277, 10.342, 11.973], [3.846, 10.367, 10.791], [9.0, 10.304, 5.467], [7.726, 7.211, 10.573], [5.268, 10.115, 8.57], [1.043, 3.939, 8.222], [8.203, 4.44, 5.684], [8.512, 9.232, 9.138], [4.7, 8.001, 9.927], [10.31, 2.924, 11.897], [0.655, 8.851, 10.025], [4.459, 1.349, 6.687], [6.93, 5.46, 17.606], [0.972, 0.906, 5.411], [2.958, 6.993, 11.64], [0.024, 10.211, 5.989], [9.32, 5.086, 10.803], [4.045, 9.175, 6.458], [2.762, 0.526, 11.807], [6.815, 3.069, 7.467], [0.403, 8.743, 5.468], [2.076, 5.134, 7.828], [9.358, 0.05, 8.679], [3.682, 5.298, 8.049], [0.218, 3.483, 5.274], [10.279, 6.094, 5.585], [7.656, 1.917, 5.348], [4.276, 6.69, 10.755], [9.131, 9.312, 11.649], [7.612, 2.2, 12.387], [2.406, 2.07, 11.392], [0.621, 7.326, 6.208], [4.024, 5.495, 9.641], [7.037, 4.605, 11.831], [5.067, 9.552, 10.066], [6.514, 9.585, 10.86], [2.228, 7.192, 5.997], [0.03, 9.915, 11.033], [4.264, 2.882, 6.158], [7.805, 0.562, 6.212], [8.265, 0.832, 7.758], [9.814, 3.59, 10.447], [6.17, 2.762, 10.112], [7.183, 5.03, 9.266], [6.435, 10.212, 6.208], [4.238, 3.925, 7.416], [1.539, 6.219, 11.613], [4.31, 6.599, 7.296], [1.14, 6.375, 10.022], [3.308, 7.849, 7.006], [1.475, 3.109, 12.223], [1.147, 7.687, 9.067], [10.032, 0.646, 10.039], [7.058, 3.302, 5.896], [7.943, 8.816, 10.605], [0.545, 6.855, 12.666], [5.545, 3.432, 5.279], [0.199, 7.421, 7.792], [5.085, 2.718, 12.551], [9.734, 7.121, 19.63], [4.217, 9.82, 16.556], [3.845, 3.606, 21.878], [-0.037, 3.609, 23.352], [2.801, 0.021, 17.937], [10.022, 10.427, 15.813], [5.26, 5.361, 21.395], [2.731, 5.356, 21.59], [2.405, 0.105, 23.4], [0.728, 6.418, 15.87], [6.509, 1.855, 22.978], [0.088, 5.173, 19.378], [7.982, 5.356, 21.59], [6.51, 8.854, 22.978], [6.223, 0.147, 18.769], [4.604, 4.661, 17.533], [6.149, 8.369, 17.233], [7.654, 7.104, 23.402], [5.214, 3.609, 23.35], [5.258, 1.859, 21.392], [2.856, 3.83, 18.092], [1.26, 8.853, 22.979], [9.807, 1.368, 14.464], [9.293, 3.654, 19.808], [1.26, 5.355, 22.98], [3.846, 7.106, 21.879], [3.496, 7.042, 16.35], [9.542, 5.36, 17.69], [1.259, 1.855, 22.978], [-0.036, 0.109, 23.351], [9.961, 4.585, 14.32], [9.097, 3.606, 21.878], [9.096, 7.107, 21.878], [-0.037, 7.11, 23.354], [0.009, 1.86, 21.394], [8.146, 0.099, 16.29], [9.257, 0.131, 19.763], [9.85, 6.958, 14.27], [5.642, 5.383, 19.251], [2.732, 8.855, 21.59], [1.088, 0.355, 18.89], [6.318, 4.049, 16.376], [7.655, 0.104, 23.4], [1.826, 5.737, 18.276], [6.319, 0.283, 16.622], [3.987, 3.705, 19.799], [2.404, 7.103, 23.402], [2.731, 1.858, 21.589], [4.288, 7.121, 19.639], [7.981, 8.856, 21.59], [5.556, 8.688, 19.348], [2.406, 3.605, 23.403], [1.696, 8.559, 17.908], [9.095, 0.107, 21.877], [1.633, 0.69, 16.068], [5.374, 2.04, 19.191], [9.49, 8.824, 17.561], [3.845, 0.106, 21.877], [5.213, 0.11, 23.351], [0.011, 5.36, 21.395], [7.982, 1.857, 21.588], [5.213, 7.109, 23.353], [-0.022, 9.082, 19.209], [0.01, 8.859, 21.394], [10.186, 8.888, 14.708], [6.02, 0.797, 14.667], [6.51, 5.355, 22.979], [5.26, 8.859, 21.395], [3.532, 1.892, 17.986], [8.314, 6.852, 15.726], [7.656, 3.605, 23.402], [10.222, 1.921, 19.193], [8.135, 3.424, 15.614], [3.906, 2.444, 15.148], [4.742, 1.572, 13.847], [4.772, 8.187, 16.079], [8.236, 7.1, 17.617], [5.391, 6.421, 11.859], [3.469, 0.499, 13.276], [9.954, 2.264, 17.284], [2.182, 2.179, 15.291], [1.874, 7.018, 17.019], [3.86, 10.251, 19.623], [5.457, 7.964, 14.537], [1.839, 4.643, 11.965], [10.076, 4.083, 16.263], [6.059, 2.181, 17.192], [6.358, 6.421, 13.589], [1.516, 2.668, 13.766], [8.207, 6.739, 13.125], [5.883, 4.839, 14.665], [1.218, 3.42, 19.222], [1.688, 3.524, 16.343], [6.894, 7.209, 19.44], [8.906, 2.868, 13.734], [6.504, 3.577, 19.488]]}, "run_times": ["melt and quench of 2 cells with the learned potential PET-MAD, 64 runs (168 atoms): 2,109 to 6,136 s each on 4 vCPUs (AMD EPYC, Intel Xeon).", "r²SCAN relaxation, 128 runs (168 atoms): 109 to 1,569 s each on 16 vCPUs (AMD EPYC, Intel Xeon).", "HSE06 single point, 4 runs (168 atoms): 424 to 1,477 s each on 16 vCPUs (AMD EPYC, Intel Xeon)."]}